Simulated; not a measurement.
{"property": "migration barrier of a dopant or an impurity", "host": "Cu", "host_structure": "fcc", "guest": "Ga", "defect": "Ga on a site of Cu, paired with a vacancy of Cu", "definition": "The highest point of the lowest path that was found on which the guest can travel without end in at least one direction, counted from the defect's lowest form (a form is a relaxed local minimum). As for diffusion in equilibrium, the path needn't pass through that form, though a guest that starts there has to get out of it first. Only paths on which the vacancy stays within 3.6 Å of the guest's site count, so the path has any way that the vacancy needs round the guest as well as their exchange. It leaves out the energy to form the vacancy.", "method": "Plane-wave PAW DFT in our DFT code, on the host's r²SCAN lattice, with the supercell fixed and all atoms free. Forms were relaxed from many starts and joined by climbing-image elastic bands, in r²SCAN at 420 eV, in 108 sites with 2×2×2 k-points. In all it took 7 relaxations and 9 bands in r²SCAN. r²SCAN's barrier is from single points on the deciding structures, at 520 eV with 4×4×4 k-points. It has no spin polarisation. There is no zero-point, thermal, spin–orbit or added dispersion term.", "known_errors": "r²SCAN missed 10 measured activation energies of solutes in Cu and Al by 0.23 eV on average (at worst 0.56 too low). No other host was checked. The search can miss a lower form or path. A second one, with other random starts and twice the effort, moved 3 of 97 barriers by over 0.1 eV. VASP, on the same structures, came within 0.02 eV of 18 r²SCAN barriers of closed-shell defects in hosts with a gap, on average, and 0.11 at worst.", "migration_barrier_eV": {"r2SCAN": 0.82}, "r2SCAN_barrier_is_for_travel": "in all three dimensions", "highest_hop_in_which_the_guest_moves": {"top_over_the_lowest_form_eV": {"r2SCAN": 0.56}, "top_over_its_own_lower_end_in_r2SCAN_as_relaxed_eV": 0.6}, "diffusion_by_thermal_vacancies": {"about": "The activation energy is the formation energy, less the binding (positive if they attract), plus the migration barrier, all in r²SCAN.", "r2SCAN_vacancy_formation_eV": 1.18, "r2SCAN_binding_of_the_lowest_pair_eV": 0.17, "r2SCAN_activation_energy_eV": 1.83}, "directions": {"about": "These are r²SCAN's as relaxed, and those by extent count from form A. Directions and planes are in the conventional cell, and stand for their equivalents, which together may span more dimensions than one path does. All but the lowest had a lighter search, and so are upper bounds.", "r2SCAN_barriers_by_extent_of_travel_eV": {"in all three dimensions": 0.84}}, "path": {"about": "Structures and energies here are r²SCAN's as relaxed, before the final single points, and energies count from form A. A letter stands for all of a form's copies by symmetry, and a hop may be taken either way. Up to five of the lowest forms are listed, with those on the path. Other atoms than those named may lie well off their sites.", "forms": {"A": {"r2SCAN_energy_eV": 0.0, "is": "Ga on a site of Cu, with a site of Cu empty 2.5 Å from its own. Nearest to the guest are 11 Cu at 2.50 to 2.61 Å."}, "B": {"r2SCAN_energy_eV": 0.07, "is": "Ga on a site of Cu, with a site of Cu empty 3.6 Å from its own. Nearest to the guest are 12 Cu at 2.54 to 2.55 Å."}}, "hops": [{"hop": 1, "between": ["A", "B"], "largest_moves": "Cu by 2.5 Å", "r2SCAN_energies_along_it_eV": [0.0, 0.18, 0.65, 0.84, 0.65, 0.25, 0.07], "is_the_highest": true}, {"hop": 2, "between": ["A", "A"], "largest_moves": "Ga by 2.4 Å", "r2SCAN_energies_along_it_eV": [0.0, 0.14, 0.47, 0.6, 0.46, 0.15, 0.0]}], "a_sequence_of_hops_that_repeats": [1, 1, 2], "at_the_highest_saddle": "Nearest to the guest are 12 Cu at 2.49 to 2.71 Å."}, "r2SCAN_as_relaxed_by_sites_in_the_supercell_eV": {"108": 0.84}, "structures": {"about": "The cells are the host's r²SCAN ones. The atoms are those within 4.5 Å of the guest, in Å from it, as r²SCAN relaxed them. The saddle needn't lie beside the lowest form.", "space_group": "Fm-3m (225)", "conventional_cell_ang": [[3.577, 0.0, 0.0], [0.0, 3.577, 0.0], [0.0, 0.0, 3.577]], "supercell_ang": [[0.0, 0.0, 10.73], [10.73, 0.0, 0.0], [0.0, 10.73, 0.0]], "lowest_form": ["Ga 0.00 0.00 0.00", "Cu 1.75 -0.04 1.79", "Cu -0.04 1.75 -1.79", "Cu -0.04 1.75 1.79", "Cu 1.75 -0.04 -1.79", "Cu 1.75 -1.84 0.00", "Cu -1.84 1.75 0.00", "Cu -0.05 -1.85 1.80", "Cu -1.84 -0.05 1.80", "Cu -0.05 -1.85 -1.80", "Cu -1.85 -0.05 -1.80", "Cu -1.84 -1.84 0.00", "Cu 3.51 -0.03 0.00", "Cu -0.03 3.51 0.00", "Cu -0.05 -0.05 3.58", "Cu -0.05 -0.05 -3.58", "Cu -0.05 -3.63 0.00", "Cu -3.63 -0.05 0.00", "Cu 3.51 1.74 -1.77", "Cu 1.74 3.51 -1.77", "Cu 3.51 1.74 1.77", "Cu 1.74 3.51 1.77", "Cu 1.74 1.74 3.57", "Cu 1.74 1.74 -3.57", "Cu 3.52 -1.84 -1.79", "Cu 3.52 -1.84 1.79", "Cu -1.84 3.52 -1.79", "Cu -1.84 3.52 1.79", "Cu 1.74 -1.85 3.58", "Cu 1.74 -1.85 -3.58", "Cu -1.85 1.74 3.58", "Cu -1.85 1.74 -3.58", "Cu 1.74 -3.63 1.79", "Cu 1.74 -3.63 -1.79", "Cu -3.63 1.74 -1.79", "Cu -3.63 1.74 1.79", "Cu -1.84 -1.84 -3.58", "Cu -1.84 -1.84 3.58", "Cu -3.63 -1.84 1.79", "Cu -1.84 -3.63 1.79", "Cu -1.84 -3.63 -1.79", "Cu -3.63 -1.84 -1.79"], "highest_saddle": ["Ga 0.00 0.00 0.00", "Cu 1.74 -1.78 0.00", "Cu -0.08 1.72 1.80", "Cu -0.08 1.72 -1.80", "Cu -1.88 1.72 0.00", "Cu 1.66 -0.10 1.95", "Cu 1.66 -0.10 -1.95", "Cu -0.10 -1.87 -1.80", "Cu -0.10 -1.87 1.80", "Cu -1.89 -0.07 1.78", "Cu -1.89 -0.07 -1.78", "Cu -1.89 -1.85 0.00", "Cu 2.58 0.85 0.00", "Cu -0.08 3.48 0.00", "Cu -0.14 -0.08 -3.62", "Cu -0.14 -0.08 3.62", "Cu -0.09 -3.64 0.00", "Cu -3.71 -0.06 0.00", "Cu 1.69 3.47 1.78", "Cu 1.69 3.47 -1.78", "Cu 3.46 -1.83 1.79", "Cu 3.46 -1.83 -1.79", "Cu 1.67 1.73 3.62", "Cu 1.67 1.73 -3.62", "Cu -1.89 3.50 1.77", "Cu -1.89 3.50 -1.77", "Cu 3.50 1.75 -1.94", "Cu 3.50 1.75 1.94", "Cu 1.69 -3.63 1.77", "Cu 1.69 -3.63 -1.77", "Cu -1.91 1.72 3.57", "Cu -1.91 1.72 -3.57", "Cu 1.68 -1.90 -3.61", "Cu 1.68 -1.90 3.61", "Cu -3.70 1.71 1.77", "Cu -3.70 1.71 -1.77", "Cu -1.91 -1.87 3.57", "Cu -1.91 -1.87 -3.57", "Cu -1.90 -3.65 -1.77", "Cu -1.90 -3.65 1.77", "Cu -3.70 -1.85 1.77", "Cu -3.70 -1.85 -1.77"]}, "warnings_in_any_run_including_those_set_aside": {"cutoff_below_recommended": "The cutoff of 420 eV is below the recommended 500 eV."}, "run_times": ["a stretch of the search, which is many r²SCAN relaxations and elastic bands, in our DFT code (107 atoms): 5,236 s on 16 vCPUs (AMD EPYC).", "r²SCAN single point, at the higher cutoff and on the finer mesh, in our DFT code, 5 runs (107 atoms): 325 to 643 s each on 16 vCPUs (AMD EPYC, Intel Xeon).", "r²SCAN relaxation and single point of a cell without the pair, in our DFT code, 3 runs (107 to 108 atoms): 316 to 448 s each on 16 vCPUs (AMD EPYC)."]}